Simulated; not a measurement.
{"pair": "Mg–Lu", "atomic_numbers": [12, 71], "series": ["Short-range repulsion between Mg and another atom", "Short-range repulsion between Lu and another atom"], "about": "The energy of two neutral atoms as they're pushed together, over that of the separate atoms in the same method. It sets how an ion scatters and slows in plasma etching, sputtering and implantation. Each value is that of the lowest electronic state found with the nuclei at rest. A real collision can be too fast to stay in that state, and can eject electrons, and in a solid the neighbours change the last few eV.", "method": "All-electron calculations in PySCF, spin-unrestricted, with scalar relativity (spin-free X2C), Gaussian nuclei, density fitting and no spin–orbit coupling. The basis is Dyall's uncontracted all-electron triple-zeta one, to which we added even-tempered diffuse functions, and d and f functions in its gaps. It has no counterpoise correction. Of the functionals, r²SCAN is the main one, and only ωB97M-V has a term for dispersion.", "search": "At each distance r²SCAN searched the spins and the numbers of filled σ, π, δ and φ orbitals, in the like double-zeta basis, with real orbitals and the symmetry C2v. It moved one electron at a time, tried the neighbouring distances' configurations and orbitals, and tried opposite spins on the two atoms. The other methods ranked up to twelve of its configurations within 2 eV of its lowest, in that basis. Its own lowest few and each of theirs were then run in the triple-zeta basis, where each method gives its lowest. They all start from r²SCAN's orbitals, so they can miss a state that it puts higher or lacks, as where Hartree–Fock would part the two spins further, or slide into another of the same symmetry. No solution's stability was tested, so one may be a saddle point, and too high. For each free atom, up to eight within 2 eV were run in every method. A d-block atom was also run from every high-spin filling of its s and d orbitals, and of their hybrids. Under about 100 eV, Hartree–Fock then made a like search of its own for the pair, and gives the lower of its two results. MP2 and CCSD(T) weren't run on that search's states.", "correlated_methods": "CCSD(T) is unrestricted MP2 in the triple-zeta basis, plus the difference between CCSD(T) and MP2 in the double-zeta one, without its highest empty orbitals. For the pair it's the lowest over the configurations that are lowest in r²SCAN, ωB97M-V or MP2. A run with an amplitude over 0.6 has broken down, and isn't counted, for the pair or for an atom. CCSD(T) also needs the same Hartree–Fock determinant in both bases. So under 100 eV it isn't given where a jump in the difference between their MP2 correlation energies suggests otherwise, as at about 0.2% of points. MP2 and CCSD(T) correlate the outer 35 of the 83 electrons, and are given only at distances where a gap still lies between those and the rest. In MP2 tests of four heavy pairs that freeze shallow shells, that raised the repulsion by up to 4% at 20 to 110 eV, and by up to 16% at a few eV.", "formulas": "ZBL, Kr–C and Molière aren't calculations of this pair. They're the general screened Coulomb formulas that simulators of sputtering and implantation use, with the last two on Firsov's screening length, as in SDTrimSP's manual (Mutzke et al., report IPP 2019-02).", "numerical_checks": "A sample of 89 pairs was searched again, about twice as widely. Atoms with open d shells are the hardest to search, and there is one such atom in 39 of those pairs, and two in 14. Of the sample's 1845 distances, the second search was over 0.05 eV lower at 5 (at worst by 0.08 eV, for Mg–La at 2.2 Å, or 4% of its energy of 2.11 eV), and the first at 4 (at worst by 0.12 eV, for Br–Zr at 2 Å, or 7.1% of its energy of -1.67 eV). At 24 test geometries of 12 pairs, a much finer grid, exact integrals on the same density, and dropping fewer nearly dependent functions each moved r²SCAN's repulsion by at most 0.004 eV, and at most 0.7%.", "lab_check": "This sort of pair hasn't been checked against measurements, which we have only for pairs of noble gases. Pairs of noble gases missed our check against 26 curves of 14 pairs, which were fitted to the scattering of fast beams between 1954 and 1974, and mostly come from one review (Leonas, Sov. Phys. Usp. 15, 266 (1973)). At the middles of those curves, from 0.4 to 78 eV, r²SCAN's closest approach is off by a mean 5.4% (the mark was 5%, the signed mean is +3.7% and the worst 13%), CCSD(T)'s by 5.4% and the ZBL formula's by 9.7%. In its changes between pairs, of a mean 0.61 Å, r²SCAN is off by 21% (the mark was a third), with the right sign in 219 of the 222 over 0.1 Å.", "free_atoms_in_r²SCAN": {"Mg": {"spin": 0, "highest_filled_level_eV": -4.82}, "Lu": {"spin": 1, "highest_filled_level_eV": -2.62}}, "energies_eV": [{"distance_Å": 0.25, "r²SCAN": 8132.4, "LDA": 8121.6, "PBE0": 8130.5, "ωB97M-V": 8134.5, "Hartree–Fock": 8129.4, "MP2": 8130.2, "CCSD(T)": 8130.0, "ZBL": 8848.6, "Kr–C": 8366.1, "Molière": 8420.4}, {"distance_Å": 0.3, "r²SCAN": 5183.4, "LDA": 5174.6, "PBE0": 5181.7, "ωB97M-V": 5185.2, "Hartree–Fock": 5181.4, "MP2": 5179.6, "CCSD(T)": 5180.2, "ZBL": 5732.7, "Kr–C": 5428.0, "Molière": 5672.3}, {"distance_Å": 0.35, "r²SCAN": 3431.6, "LDA": 3424.5, "PBE0": 3430.5, "ωB97M-V": 3433.3, "Hartree–Fock": 3429.7, "MP2": 3427.1, "CCSD(T)": 3428.1, "ZBL": 3877.0, "Kr–C": 3668.7, "Molière": 3997.8}, {"distance_Å": 0.4, "r²SCAN": 2370.4, "LDA": 2364.0, "PBE0": 2369.6, "ωB97M-V": 2372.1, "Hartree–Fock": 2370.0, "MP2": 2366.0, "CCSD(T)": 2367.5, "ZBL": 2711.5, "Kr–C": 2558.4, "Molière": 2908.0}, {"distance_Å": 0.45, "r²SCAN": 1691.5, "LDA": 1685.5, "PBE0": 1691.0, "ωB97M-V": 1693.2, "Hartree–Fock": 1692.7, "MP2": 1687.5, "CCSD(T)": 1689.5, "ZBL": 1948.3, "Kr–C": 1829.7, "Molière": 2163.8}, {"distance_Å": 0.5, "r²SCAN": 1230.3, "LDA": 1224.7, "PBE0": 1230.0, "ωB97M-V": 1232.0, "Hartree–Fock": 1232.7, "MP2": 1226.6, "CCSD(T)": 1228.7, "ZBL": 1431.1, "Kr–C": 1336.2, "Molière": 1637.1}, {"distance_Å": 0.6, "r²SCAN": 672.1, "LDA": 667.7, "PBE0": 672.2, "ωB97M-V": 673.8, "Hartree–Fock": 675.6, "MP2": 668.5, "CCSD(T)": 670.9, "ZBL": 813.2, "Kr–C": 749.5, "Molière": 970.8}, {"distance_Å": 0.7, "r²SCAN": 388.5, "LDA": 384.9, "PBE0": 388.8, "ωB97M-V": 390.1, "Hartree–Fock": 391.4, "MP2": 385.5, "CCSD(T)": 387.7, "ZBL": 486.9, "Kr–C": 442.9, "Molière": 594.7}, {"distance_Å": 0.8, "r²SCAN": 239.5, "LDA": 236.7, "PBE0": 240.0, "ωB97M-V": 240.9, "Hartree–Fock": 242.0, "MP2": 237.8, "CCSD(T)": 239.2, "ZBL": 303.1, "Kr–C": 272.2, "Molière": 372.4}, {"distance_Å": 0.9, "r²SCAN": 156.1, "LDA": 153.8, "PBE0": 156.6, "ωB97M-V": 157.4, "Hartree–Fock": 158.7, "MP2": 155.3, "CCSD(T)": 156.4, "ZBL": 194.4, "Kr–C": 172.2, "Molière": 237.1}, {"distance_Å": 1.0, "r²SCAN": 104.6, "LDA": 102.7, "PBE0": 105.2, "ωB97M-V": 105.9, "Hartree–Fock": 107.6, "MP2": 104.6, "CCSD(T)": 105.4, "ZBL": 127.8, "Kr–C": 111.4, "Molière": 152.8}, {"distance_Å": 1.1, "r²SCAN": 70.91, "LDA": 69.36, "PBE0": 71.56, "ωB97M-V": 72.29, "Hartree–Fock": 73.93, "MP2": 71.26, "CCSD(T)": 71.92, "ZBL": 85.79, "Kr–C": 73.26, "Molière": 99.51}, {"distance_Å": 1.2, "r²SCAN": 48.02, "LDA": 46.88, "PBE0": 48.72, "ωB97M-V": 49.47, "Hartree–Fock": 50.93, "MP2": 48.7, "CCSD(T)": 49.15, "ZBL": 58.68, "Kr–C": 48.81, "Molière": 65.34}, {"distance_Å": 1.3, "r²SCAN": 32.91, "LDA": 32.03, "PBE0": 33.58, "ωB97M-V": 34.14, "Hartree–Fock": 35.44, "MP2": 33.27, "CCSD(T)": 33.85, "ZBL": 40.81, "Kr–C": 32.86, "Molière": 43.21}, {"distance_Å": 1.4, "r²SCAN": 22.84, "LDA": 22.06, "PBE0": 23.35, "ωB97M-V": 23.85, "Hartree–Fock": 24.86, "MP2": 23.12, "CCSD(T)": 23.59, "ZBL": 28.82, "Kr–C": 22.3, "Molière": 28.74}, {"distance_Å": 1.5, "r²SCAN": 16.1, "LDA": 15.51, "PBE0": 16.58, "ωB97M-V": 17.04, "Hartree–Fock": 17.82, "MP2": 16.42, "CCSD(T)": 16.79, "ZBL": 20.64, "Kr–C": 15.23, "Molière": 19.22}, {"distance_Å": 1.6, "r²SCAN": 11.58, "LDA": 11.13, "PBE0": 12.03, "ωB97M-V": 12.46, "Hartree–Fock": 13.03, "MP2": 11.94, "CCSD(T)": 12.23, "ZBL": 14.98, "Kr–C": 10.46, "Molière": 12.91}, {"distance_Å": 1.8, "r²SCAN": 6.269, "LDA": 5.97, "PBE0": 6.644, "ωB97M-V": 7.075, "Hartree–Fock": 7.321, "MP2": 6.672, "CCSD(T)": 6.849, "ZBL": 8.166, "Kr–C": 4.999, "Molière": 5.887}, {"distance_Å": 2.0, "r²SCAN": 3.416, "LDA": 3.183, "PBE0": 3.727, "ωB97M-V": 4.206, "Hartree–Fock": 4.214, "MP2": 3.844, "CCSD(T)": 3.953, "ZBL": 4.629, "Kr–C": 2.422, "Molière": 2.719}, {"distance_Å": 2.2, "r²SCAN": 1.783, "LDA": 1.595, "PBE0": 2.03, "ωB97M-V": 2.57, "Hartree–Fock": 2.375, "MP2": 2.206, "CCSD(T)": 2.277, "ZBL": 2.708, "Kr–C": 1.186, "Molière": 1.268}, {"distance_Å": 2.4, "r²SCAN": 0.89, "LDA": 0.636, "PBE0": 1.086, "ωB97M-V": 1.306, "Hartree–Fock": 1.309, "MP2": 1.294, "CCSD(T)": 1.158, "ZBL": 1.625, "Kr–C": 0.586, "Molière": 0.597}, {"distance_Å": 2.6, "r²SCAN": 0.259, "LDA": -0.076, "PBE0": 0.291, "ωB97M-V": 0.523, "Hartree–Fock": 0.761, "MP2": 0.685, "CCSD(T)": 0.357, "ZBL": 0.993, "Kr–C": 0.291, "Molière": 0.283}, {"distance_Å": 2.8, "r²SCAN": -0.162, "LDA": -0.442, "PBE0": -0.141, "ωB97M-V": 0.1, "Hartree–Fock": 0.272, "MP2": 0.267, "CCSD(T)": -0.066, "ZBL": 0.617, "Kr–C": 0.146, "Molière": 0.135}, {"distance_Å": 3.0, "r²SCAN": -0.358, "LDA": -0.593, "PBE0": -0.341, "ωB97M-V": -0.105, "Hartree–Fock": 0.005, "MP2": 0.095, "CCSD(T)": -0.25, "ZBL": 0.387, "Kr–C": 0.073, "Molière": 0.064}], "closest_approach": {"about": "The turning point of a head-on collision with that energy in the centre-of-mass frame, by interpolating each method's energies.", "values": [{"energy_eV": 1, "distance_Å": {"r²SCAN": 2.371, "LDA": 2.315, "PBE0": 2.419, "ωB97M-V": 2.466, "Hartree–Fock": 2.506, "MP2": 2.488, "CCSD(T)": 2.433, "ZBL": 2.597, "Kr–C": 2.248, "Molière": 2.263}, "formulas'_errors_in_%_of_r²SCAN's_distance": {"ZBL": 9.5, "Kr–C": -5.2, "Molière": -4.6}, "of_the_methods_but_Hartree–Fock": {"spread_in_%_of_r²SCAN's_distance": 7.3, "against_ZBL": "all stop the atoms closer together"}}, {"energy_eV": 3, "distance_Å": {"r²SCAN": 2.041, "LDA": 2.018, "PBE0": 2.072, "ωB97M-V": 2.141, "Hartree–Fock": 2.119, "MP2": 2.089, "CCSD(T)": 2.102, "ZBL": 2.161, "Kr–C": 1.941, "Molière": 1.974}, "formulas'_errors_in_%_of_r²SCAN's_distance": {"ZBL": 5.9, "Kr–C": -4.9, "Molière": -3.3}, "of_the_methods_but_Hartree–Fock": {"spread_in_%_of_r²SCAN's_distance": 6.0, "against_ZBL": "all stop the atoms closer together"}}, {"energy_eV": 10, "distance_Å": {"r²SCAN": 1.646, "LDA": 1.634, "PBE0": 1.661, "ωB97M-V": 1.675, "Hartree–Fock": 1.69, "MP2": 1.659, "CCSD(T)": 1.667, "ZBL": 1.732, "Kr–C": 1.612, "Molière": 1.665}, "formulas'_errors_in_%_of_r²SCAN's_distance": {"ZBL": 5.2, "Kr–C": -2.1, "Molière": 1.1}, "of_the_methods_but_Hartree–Fock": {"spread_in_%_of_r²SCAN's_distance": 2.5, "against_ZBL": "all stop the atoms closer together"}}, {"energy_eV": 30, "distance_Å": {"r²SCAN": 1.325, "LDA": 1.317, "PBE0": 1.331, "ωB97M-V": 1.336, "Hartree–Fock": 1.346, "MP2": 1.328, "CCSD(T)": 1.333, "ZBL": 1.388, "Kr–C": 1.323, "Molière": 1.389}, "formulas'_errors_in_%_of_r²SCAN's_distance": {"ZBL": 4.8, "Kr–C": -0.1, "Molière": 4.9}, "of_the_methods_but_Hartree–Fock": {"spread_in_%_of_r²SCAN's_distance": 1.4, "against_ZBL": "all stop the atoms closer together"}}, {"energy_eV": 100, "distance_Å": {"r²SCAN": 1.011, "LDA": 1.007, "PBE0": 1.013, "ωB97M-V": 1.015, "Hartree–Fock": 1.019, "MP2": 1.012, "CCSD(T)": 1.014, "ZBL": 1.061, "Kr–C": 1.025, "Molière": 1.099}, "formulas'_errors_in_%_of_r²SCAN's_distance": {"ZBL": 4.9, "Kr–C": 1.4, "Molière": 8.6}, "of_the_methods_but_Hartree–Fock": {"spread_in_%_of_r²SCAN's_distance": 0.8, "against_ZBL": "all stop the atoms closer together"}}, {"energy_eV": 300, "distance_Å": {"r²SCAN": 0.752, "LDA": 0.75, "PBE0": 0.752, "ωB97M-V": 0.753, "Hartree–Fock": 0.754, "MP2": 0.75, "CCSD(T)": 0.751, "ZBL": 0.802, "Kr–C": 0.779, "Molière": 0.847}, "formulas'_errors_in_%_of_r²SCAN's_distance": {"ZBL": 6.7, "Kr–C": 3.7, "Molière": 12.7}, "of_the_methods_but_Hartree–Fock": {"spread_in_%_of_r²SCAN's_distance": 0.4, "against_ZBL": "all stop the atoms closer together"}}, {"energy_eV": 1000, "distance_Å": {"r²SCAN": 0.533, "LDA": 0.532, "PBE0": 0.533, "ωB97M-V": 0.534, "Hartree–Fock": 0.534, "MP2": 0.533, "CCSD(T)": 0.533, "ZBL": 0.562, "Kr–C": 0.549, "Molière": 0.594}, "formulas'_errors_in_%_of_r²SCAN's_distance": {"ZBL": 5.4, "Kr–C": 2.9, "Molière": 11.4}, "of_the_methods_but_Hartree–Fock": {"spread_in_%_of_r²SCAN's_distance": 0.2, "against_ZBL": "all stop the atoms closer together"}}, {"energy_eV": 3000, "distance_Å": {"r²SCAN": 0.3676, "LDA": 0.3673, "PBE0": 0.3675, "ωB97M-V": 0.3677, "Hartree–Fock": 0.3675, "MP2": 0.3674, "CCSD(T)": 0.3674, "ZBL": 0.3854, "Kr–C": 0.3774, "Molière": 0.3949}, "formulas'_errors_in_%_of_r²SCAN's_distance": {"ZBL": 4.9, "Kr–C": 2.7, "Molière": 7.4}, "of_the_methods_but_Hartree–Fock": {"spread_in_%_of_r²SCAN's_distance": 0.1, "against_ZBL": "all stop the atoms closer together"}}]}, "momentum_transfer_cross_section": {"about": "The classical scattering integral of 1 − cos θ over the impact area, at that energy in the centre-of-mass frame, by our own quadrature. A calculated curve counts only where it's positive, so the pair's attraction is left out. The nuclear stopping is the energy that the moving atom loses to one at rest, integrated over the impact area, and so is that area times half its loss in a head-on collision. It's for the elements' mean masses, and leaves out electronic stopping.", "values": [{"energy_eV": 100, "area_Å²": {"r²SCAN": 3.82, "LDA": 3.78, "PBE0": 3.83, "ωB97M-V": 3.85, "Hartree–Fock": 3.9, "MP2": 3.82, "CCSD(T)": 3.84, "ZBL": 4.17, "Kr–C": 3.88, "Molière": 4.39}, "formulas'_errors_in_%_of_r²SCAN's_area": {"ZBL": 9.2, "Kr–C": 1.5, "Molière": 14.9}, "nuclear_stopping": {"Mg on Lu": {"energy_in_the_laboratory_eV": 114, "eV_Å²": {"r²SCAN": 93.1, "ZBL": 102.0}}, "Lu on Mg": {"energy_in_the_laboratory_eV": 820, "eV_Å²": {"r²SCAN": 670.0, "ZBL": 732.0}}}}, {"energy_eV": 300, "area_Å²": {"r²SCAN": 2.19, "LDA": 2.17, "PBE0": 2.19, "ωB97M-V": 2.19, "Hartree–Fock": 2.2, "MP2": 2.18, "CCSD(T)": 2.19, "ZBL": 2.45, "Kr–C": 2.31, "Molière": 2.71}, "formulas'_errors_in_%_of_r²SCAN's_area": {"ZBL": 12.2, "Kr–C": 5.8, "Molière": 23.9}, "nuclear_stopping": {"Mg on Lu": {"energy_in_the_laboratory_eV": 342, "eV_Å²": {"r²SCAN": 160.0, "ZBL": 180.0}}, "Lu on Mg": {"energy_in_the_laboratory_eV": 2460, "eV_Å²": {"r²SCAN": 1150.0, "ZBL": 1290.0}}}}, {"energy_eV": 1000, "area_Å²": {"r²SCAN": 1.12, "LDA": 1.11, "PBE0": 1.12, "ωB97M-V": 1.12, "Hartree–Fock": 1.12, "MP2": 1.11, "CCSD(T)": 1.11, "ZBL": 1.26, "Kr–C": 1.2, "Molière": 1.42}, "formulas'_errors_in_%_of_r²SCAN's_area": {"ZBL": 12.7, "Kr–C": 7.1, "Molière": 27.0}, "nuclear_stopping": {"Mg on Lu": {"energy_in_the_laboratory_eV": 1139, "eV_Å²": {"r²SCAN": 272.0, "ZBL": 307.0}}, "Lu on Mg": {"energy_in_the_laboratory_eV": 8199, "eV_Å²": {"r²SCAN": 1960.0, "ZBL": 2210.0}}}}, {"energy_eV": 3000, "area_Å²": {"r²SCAN": 0.561, "LDA": 0.56, "PBE0": 0.561, "ωB97M-V": 0.561, "Hartree–Fock": 0.561, "MP2": 0.56, "CCSD(T)": 0.56, "ZBL": 0.62, "Kr–C": 0.594, "Molière": 0.676}, "formulas'_errors_in_%_of_r²SCAN's_area": {"ZBL": 10.5, "Kr–C": 5.8, "Molière": 20.5}, "nuclear_stopping": {"Mg on Lu": {"energy_in_the_laboratory_eV": 3417, "eV_Å²": {"r²SCAN": 411.0, "ZBL": 454.0}}, "Lu on Mg": {"energy_in_the_laboratory_eV": 24596, "eV_Å²": {"r²SCAN": 2960.0, "ZBL": 3270.0}}}}]}, "electronic_states": {"about": "In r²SCAN. The screening is the energy as a share of the bare nuclei's repulsion. The spin is the excess of electrons with one spin over those with the other, or 2S. Where S² is well over S(S + 1), the determinant mixes several spin states, and its spin needn't be the true ground state's. Other methods' spins are given where their lowest configuration's differs. A dipole is positive if the second atom's end is. The next configuration's energy is over the lowest's, and is given only where one that was run lies within 1 eV. It has to differ in its numbers of σ, π, δ or φ electrons, or of doubly filled orbitals.", "values": [{"distance_Å": 0.25, "screening": 0.166, "electrons": "30 σ, 33 π, 16 δ, 4 φ", "spin": 1, "S²": 0.78, "highest_filled_level_eV": -3.57, "dipole_D": -0.49, "starts_tried": 10}, {"distance_Å": 0.3, "screening": 0.127, "electrons": "31 σ, 32 π, 16 δ, 4 φ", "spin": 1, "S²": 0.75, "highest_filled_level_eV": -3.0, "dipole_D": -1.16, "next_configuration_eV": 0.64, "starts_tried": 6}, {"distance_Å": 0.35, "screening": 0.0979, "electrons": "31 σ, 32 π, 16 δ, 4 φ", "spin": 1, "S²": 0.75, "highest_filled_level_eV": -2.85, "dipole_D": -2.18, "next_configuration_eV": 0.56, "starts_tried": 6}, {"distance_Å": 0.4, "screening": 0.0773, "electrons": "31 σ, 32 π, 16 δ, 4 φ", "spin": 1, "S²": 0.75, "highest_filled_level_eV": -2.77, "dipole_D": -2.82, "next_configuration_eV": 0.37, "starts_tried": 6}, {"distance_Å": 0.45, "screening": 0.062, "electrons": "31 σ, 32 π, 16 δ, 4 φ", "spin": 1, "S²": 0.75, "highest_filled_level_eV": -2.73, "dipole_D": -3.39, "next_configuration_eV": 0.23, "starts_tried": 6}, {"distance_Å": 0.5, "screening": 0.0501, "electrons": "31 σ, 32 π, 16 δ, 4 φ", "spin": 1, "S²": 0.75, "highest_filled_level_eV": -2.72, "dipole_D": -3.95, "next_configuration_eV": 0.13, "starts_tried": 8}, {"distance_Å": 0.6, "screening": 0.0329, "electrons": "31 σ, 32 π, 16 δ, 4 φ", "spin": 1, "S²": 0.75, "highest_filled_level_eV": -3.06, "dipole_D": -0.34, "next_configuration_eV": 0.51, "starts_tried": 17}, {"distance_Å": 0.7, "screening": 0.0222, "electrons": "31 σ, 32 π, 16 δ, 4 φ", "spin": 1, "S²": 0.76, "highest_filled_level_eV": -3.13, "dipole_D": 0.88, "spin_in_other_methods": {"Hartree–Fock": 5}, "next_configuration_eV": 0.03, "starts_tried": 21}, {"distance_Å": 0.8, "screening": 0.0156, "electrons": "32 σ, 32 π, 15 δ, 4 φ", "spin": 1, "S²": 0.76, "highest_filled_level_eV": -3.56, "dipole_D": 1.09, "spin_in_other_methods": {"Hartree–Fock": 5}, "next_configuration_eV": 0.41, "starts_tried": 22}, {"distance_Å": 0.9, "screening": 0.0114, "electrons": "32 σ, 33 π, 14 δ, 4 φ", "spin": 3, "S²": 3.81, "highest_filled_level_eV": -3.39, "dipole_D": 2.66, "spin_in_other_methods": {"LDA": 1, "Hartree–Fock": 5, "MP2": 1}, "next_configuration_eV": 0.22, "starts_tried": 22}, {"distance_Å": 1.0, "screening": 0.00853, "electrons": "32 σ, 33 π, 14 δ, 4 φ", "spin": 3, "S²": 3.84, "highest_filled_level_eV": -3.16, "dipole_D": 2.99, "next_configuration_eV": 0.31, "starts_tried": 20}, {"distance_Å": 1.1, "screening": 0.00636, "electrons": "32 σ, 34 π, 13 δ, 4 φ", "spin": 3, "S²": 3.78, "highest_filled_level_eV": -3.22, "dipole_D": 3.15, "next_configuration_eV": 0.04, "starts_tried": 23}, {"distance_Å": 1.2, "screening": 0.0047, "electrons": "32 σ, 34 π, 13 δ, 4 φ", "spin": 3, "S²": 3.8, "highest_filled_level_eV": -3.18, "dipole_D": 2.84, "next_configuration_eV": 0.54, "starts_tried": 17}, {"distance_Å": 1.3, "screening": 0.00349, "electrons": "32 σ, 34 π, 13 δ, 4 φ", "spin": 3, "S²": 3.82, "highest_filled_level_eV": -2.85, "dipole_D": 2.72, "next_configuration_eV": 0.14, "starts_tried": 19}, {"distance_Å": 1.4, "screening": 0.00261, "electrons": "33 σ, 34 π, 12 δ, 4 φ", "spin": 3, "S²": 3.78, "highest_filled_level_eV": -3.42, "dipole_D": 0.73, "next_configuration_eV": 0.16, "starts_tried": 18}, {"distance_Å": 1.5, "screening": 0.00197, "electrons": "33 σ, 34 π, 12 δ, 4 φ", "spin": 3, "S²": 3.78, "highest_filled_level_eV": -3.48, "dipole_D": 0.67, "next_configuration_eV": 0.36, "starts_tried": 18}, {"distance_Å": 1.6, "screening": 0.00151, "electrons": "33 σ, 34 π, 12 δ, 4 φ", "spin": 3, "S²": 3.79, "highest_filled_level_eV": -3.53, "dipole_D": 0.67, "spin_in_other_methods": {"Hartree–Fock": 1}, "next_configuration_eV": 0.4, "starts_tried": 16}, {"distance_Å": 1.8, "screening": 0.00092, "electrons": "33 σ, 34 π, 12 δ, 4 φ", "spin": 3, "S²": 3.78, "highest_filled_level_eV": -3.6, "dipole_D": 0.81, "spin_in_other_methods": {"Hartree–Fock": 1}, "next_configuration_eV": 0.59, "starts_tried": 17}, {"distance_Å": 2.0, "screening": 0.000557, "electrons": "33 σ, 34 π, 12 δ, 4 φ", "spin": 1, "S²": 1.84, "highest_filled_level_eV": -3.65, "dipole_D": 1.99, "spin_in_other_methods": {"LDA": 3, "PBE0": 3, "ωB97M-V": 3, "MP2": 3, "CCSD(T)": 3}, "next_configuration_eV": 0.9, "starts_tried": 17}, {"distance_Å": 2.2, "screening": 0.00032, "electrons": "33 σ, 34 π, 12 δ, 4 φ", "spin": 1, "S²": 1.85, "highest_filled_level_eV": -3.77, "dipole_D": 1.91, "spin_in_other_methods": {"LDA": 3, "PBE0": 3, "ωB97M-V": 3, "MP2": 3, "CCSD(T)": 3}, "next_configuration_eV": 0.61, "starts_tried": 17}, {"distance_Å": 2.4, "screening": 0.000174, "electrons": "33 σ, 34 π, 12 δ, 4 φ", "spin": 3, "S²": 3.75, "highest_filled_level_eV": -3.49, "dipole_D": 1.61, "spin_in_other_methods": {"LDA": 1, "ωB97M-V": 1, "Hartree–Fock": 1, "CCSD(T)": 1}, "next_configuration_eV": 0.15, "starts_tried": 23}, {"distance_Å": 2.6, "screening": 5.49e-05, "electrons": "34 σ, 33 π, 12 δ, 4 φ", "spin": 1, "S²": 1.05, "highest_filled_level_eV": -3.62, "dipole_D": 0.46, "next_configuration_eV": 0.18, "starts_tried": 19}, {"distance_Å": 2.8, "screening": -3.71e-05, "electrons": "34 σ, 33 π, 12 δ, 4 φ", "spin": 1, "S²": 0.99, "highest_filled_level_eV": -3.45, "dipole_D": 0.56, "next_configuration_eV": 0.44, "starts_tried": 15}, {"distance_Å": 3.0, "screening": -8.77e-05, "electrons": "34 σ, 33 π, 12 δ, 4 φ", "spin": 1, "S²": 0.94, "highest_filled_level_eV": -3.3, "dipole_D": 0.65, "next_configuration_eV": 0.3, "starts_tried": 19}]}, "convergence_with_the_basis": [{"distance_Å": 0.35, "r²SCAN_eV": {"double_zeta": 3476.8, "triple_zeta": 3431.6, "quadruple_zeta": 3426.4}, "triple_over_quadruple_in_%": 0.2}, {"distance_Å": 0.8, "r²SCAN_eV": {"double_zeta": 242.5, "triple_zeta": 239.5, "quadruple_zeta": 239.1}, "triple_over_quadruple_in_%": 0.2}, {"distance_Å": 1.3, "r²SCAN_eV": {"double_zeta": 33.03, "triple_zeta": 32.91, "quadruple_zeta": 32.83}, "triple_over_quadruple_in_%": 0.3}, {"distance_Å": 2.0, "r²SCAN_eV": {"double_zeta": 3.404, "triple_zeta": 3.416, "quadruple_zeta": 3.413}, "triple_over_quadruple_in_%": 0.1}], "against_VASP": {"about": "How close VASP's PAW files can come. These are other runs than those above: r²SCAN without spin and with Fermi smearing of 0.3 eV, for the pair and its atoms, so that both codes treat spin and occupations alike. The values are free energies. VASP had its PBE-made files, a cubic box of 11 Å and the stated cutoff. Its error is against PySCF with all electrons, and includes those of its frozen cores, its overlapping spheres, its cutoff and its box, and that of PySCF's basis. The box's reached 3.5% in tests with Cs, at 3 eV. VASP's error is given as a percentage only where the all-electron repulsion is over 3 eV. A null is a run that didn't converge or finish, as VASP's may not where its spheres overlap far.", "values": [{"distance_Å": 0.9, "all_electrons_eV": 156.3, "VASP_eV": {"Mg and Lu_3 at 400 eV": 54.51, "Mg_pv and Lu at 500 eV": 280.7, "Mg_sv_GW and Lu at 900 eV": 311.6}, "error_in_%": {"Mg and Lu_3 at 400 eV": -65.1, "Mg_pv and Lu at 500 eV": 79.6, "Mg_sv_GW and Lu at 900 eV": 99.4}}, {"distance_Å": 1.0, "all_electrons_eV": 105.0, "VASP_eV": {"Mg and Lu_3 at 400 eV": 41.44, "Mg_pv and Lu at 500 eV": 180.7, "Mg_sv_GW and Lu at 900 eV": 193.3}, "error_in_%": {"Mg and Lu_3 at 400 eV": -60.5, "Mg_pv and Lu at 500 eV": 72.1, "Mg_sv_GW and Lu at 900 eV": 84.2}}, {"distance_Å": 1.1, "all_electrons_eV": 71.23, "VASP_eV": {"Mg and Lu_3 at 400 eV": 32.39, "Mg_pv and Lu at 500 eV": 112.6, "Mg_sv_GW and Lu at 900 eV": 116.4}, "error_in_%": {"Mg and Lu_3 at 400 eV": -54.5, "Mg_pv and Lu at 500 eV": 58.0, "Mg_sv_GW and Lu at 900 eV": 63.4}}, {"distance_Å": 1.2, "all_electrons_eV": 48.47, "VASP_eV": {"Mg and Lu_3 at 400 eV": 25.77, "Mg_pv and Lu at 500 eV": 68.62, "Mg_sv_GW and Lu at 900 eV": 69.18}, "error_in_%": {"Mg and Lu_3 at 400 eV": -46.8, "Mg_pv and Lu at 500 eV": 41.6, "Mg_sv_GW and Lu at 900 eV": 42.7}}, {"distance_Å": 1.3, "all_electrons_eV": 33.17, "VASP_eV": {"Mg and Lu_3 at 400 eV": 20.64, "Mg_pv and Lu at 500 eV": 41.96, "Mg_sv_GW and Lu at 900 eV": 41.79}, "error_in_%": {"Mg and Lu_3 at 400 eV": -37.8, "Mg_pv and Lu at 500 eV": 26.5, "Mg_sv_GW and Lu at 900 eV": 26.0}}, {"distance_Å": 1.4, "all_electrons_eV": 23.01, "VASP_eV": {"Mg and Lu_3 at 400 eV": 16.51, "Mg_pv and Lu at 500 eV": 26.48, "Mg_sv_GW and Lu at 900 eV": 26.43}, "error_in_%": {"Mg and Lu_3 at 400 eV": -28.3, "Mg_pv and Lu at 500 eV": 15.0, "Mg_sv_GW and Lu at 900 eV": 14.8}}, {"distance_Å": 1.5, "all_electrons_eV": 16.29, "VASP_eV": {"Mg and Lu_3 at 400 eV": 13.12, "Mg_pv and Lu at 500 eV": 17.64, "Mg_sv_GW and Lu at 900 eV": 17.7}, "error_in_%": {"Mg and Lu_3 at 400 eV": -19.5, "Mg_pv and Lu at 500 eV": 8.3, "Mg_sv_GW and Lu at 900 eV": 8.7}}, {"distance_Å": 1.6, "all_electrons_eV": 11.8, "VASP_eV": {"Mg and Lu_3 at 400 eV": 10.35, "Mg_pv and Lu at 500 eV": 12.4, "Mg_sv_GW and Lu at 900 eV": 12.45}, "error_in_%": {"Mg and Lu_3 at 400 eV": -12.2, "Mg_pv and Lu at 500 eV": 5.1, "Mg_sv_GW and Lu at 900 eV": 5.5}}, {"distance_Å": 1.8, "all_electrons_eV": 6.565, "VASP_eV": {"Mg and Lu_3 at 400 eV": 6.333, "Mg_pv and Lu at 500 eV": 6.75, "Mg_sv_GW and Lu at 900 eV": 6.735}, "error_in_%": {"Mg and Lu_3 at 400 eV": -3.5, "Mg_pv and Lu at 500 eV": 2.8, "Mg_sv_GW and Lu at 900 eV": 2.6}}, {"distance_Å": 2.0, "all_electrons_eV": 3.776, "VASP_eV": {"Mg and Lu_3 at 400 eV": 3.755, "Mg_pv and Lu at 500 eV": 3.853, "Mg_sv_GW and Lu at 900 eV": 3.837}, "error_in_%": {"Mg and Lu_3 at 400 eV": -0.5, "Mg_pv and Lu at 500 eV": 2.1, "Mg_sv_GW and Lu at 900 eV": 1.6}}, {"distance_Å": 2.2, "all_electrons_eV": 2.076, "VASP_eV": {"Mg and Lu_3 at 400 eV": 2.083, "Mg_pv and Lu at 500 eV": 2.126, "Mg_sv_GW and Lu at 900 eV": 2.118}}]}, "run_times": ["a free atom's levels in PySCF, in r²SCAN and then Hartree–Fock, to choose its frozen core, 2 runs (1 atoms): 2 to 18 s each on 16 vCPUs (AMD EPYC).", "all-electron runs of a free atom in PySCF: a search of its configurations in r²SCAN, and then LDA, PBE0, ωB97M-V, Hartree–Fock, MP2 and CCSD(T), 2 runs (1 atoms): 10 to 193 s each on 16 vCPUs (AMD EPYC).", "all-electron runs of the pair at each distance in PySCF: a search of its configurations in r²SCAN, and then LDA, PBE0, ωB97M-V, Hartree–Fock, MP2 and CCSD(T) (2 atoms): 11,861 s on 32 vCPUs (AMD EPYC).", "a search of the pair's configurations, in all-electron Hartree–Fock in PySCF (2 atoms): 4,046 s on 16 vCPUs (AMD EPYC).", "all-electron runs of a free atom in PySCF, from each high-spin filling of its s and d orbitals: r²SCAN, LDA, PBE0, ωB97M-V, Hartree–Fock, MP2 and CCSD(T) (1 atoms): 280 s on 16 vCPUs (AMD EPYC).", "all-electron r²SCAN single points without spin in PySCF, of the pair and its atoms (2 atoms): 224 s on 16 vCPUs (AMD EPYC)."]}